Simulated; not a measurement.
{"formula": "CeY3S6", "space_group": "P2_1/m", "property": "band gap and magnetic moments under pressure", "method": {"name": "r²SCAN, from cells of slightly less and more volume with the shape and atoms relaxed, at 0 K", "program": "dft", "known_error": "In our tests of r²SCAN on nine mostly stiff crystals without moments, the gap's dE/d ln V was on average 1.0 eV from the measured one and its dE/dP 7 meV per GPa, though a soft crystal's error per GPa can be many times that, and those tests say nothing of a magnet's slopes."}, "notes": ["The remaining notes are on the crystal's structure and ground state.", "r²SCAN leaves the 4f electron of trivalent Ce at the Fermi level, which can make an insulator a metal. A partly filled 4f shell has several states in r²SCAN, and a calculation can end in one that is up to 0.1 eV per atom above the lowest.", "Beside the open 4f shell of trivalent Ce, Eu or Yb, the gap in r²SCAN usually opens at the 4f levels, and was 4 to 8 times too narrow in our tests on five oxides.", "r²SCAN can choose the wrong magnetic order, or give one to a crystal that really has none."], "caution": "The crystal's structure or ground state is in some doubt; see the notes after the results.", "structure": {"cell": {"a": 11.098, "b": 4.008, "c": 11.361, "beta": 108.73}, "sites": [["Ce", "2e", 0.0487, 0.25, 0.1936], ["Y", "2e", 0.1611, 0.25, 0.5865], ["Y", "2e", 0.4408, 0.25, 0.3328], ["Y", "2e", 0.6797, 0.25, 0.0017], ["S", "2e", 0.1177, 0.25, 0.9627], ["S", "2e", 0.395, 0.25, 0.5589], ["S", "2e", 0.4775, 0.25, 0.1114], ["S", "2e", 0.7347, 0.25, 0.7721], ["S", "2e", 0.8046, 0.25, 0.2511], ["S", "2e", 0.9178, 0.25, 0.5935]], "relaxed_in": "r²SCAN", "starting_structure": "a calculated one from the Materials Project"}, "values": {"gap_slope_with_pressure_meV_per_GPa": -69.9, "gap_slope_with_log_volume_eV": 5.15, "least_direct_gap_slope_with_log_volume_eV": 5.22, "log_moment_slope_with_log_volume": 0.21, "hydrostatic_bulk_modulus_GPa": 73.8}, "ground_state": {"method": "r²SCAN", "program": "dft", "energy_above_hull_meV_per_atom": 0, "band_gap_eV": 0.56, "magnetic_order": "antiferromagnetic", "kind_of_order_is_decided_in_this_method": false}, "notes_on_the_results": {"notes": ["With 2% less and more volume (steps of 0.02 in ln V), and the shape and atoms relaxed, in the same magnetic order, the pressure changes by +1.54 and −1.41 GPa, which is a bulk modulus of 73.8 GPa. Each 1% of volume changes a by 0.37%, b by 0.36% and c by 0.26%, and the angles too.", "The r²SCAN gap changes by −103 meV when squeezed and by +103 meV when stretched, so dE/d ln V is 5.15 eV and dE/dP is −69.9 meV per GPa.", "The least direct gap changes by −104 meV when squeezed and by +105 meV when stretched, so its dE/d ln V is 5.22 eV and its dE/dP is −70.8 meV per GPa.", "The integral of the spin density's size, which is 0.11 μB per atom, changes by −0.48% when squeezed and by +0.36% when stretched, so d ln m/d ln V is 0.21.", "The remaining notes are on the crystal's structure and ground state.", "The magnetic order is undecided, since the lowest states are too close to rank with confidence.", "The gap depends on the order: in r²SCAN and on the same k-points, another state, with a net moment of 1.0 μB per formula unit, has a gap that is 0.09 eV narrower."]}, "run_times": {"this_property": ["r²SCAN relaxation in a fixed cell, with its SCF unconverged, 11 runs (40 atoms, 48 k-points, spin-polarised): 6.0 to 8.7 min each on 16 vCPUs (AMD EPYC), summing to 78 min.", "r²SCAN relaxation in a fixed cell, 11 runs (40 atoms, 48 k-points, spin-polarised): from 16 min (3 steps) to 50 min (5 steps) on 32 vCPUs (AMD EPYC), summing to 6.4 h.", "r²SCAN single point with band energies, 3 runs (40 atoms, 48 k-points, bands at 29 k-points, spin-polarised): 17 to 37 min each on 16 vCPUs (AMD EPYC), summing to 79 min.", "Together these used 247 vCPU-hours."]}}